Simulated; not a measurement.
{"formula": "Cu2InBSe4", "space_group": "I-4", "property": "point defect", "of": {"defect": "Mn on Cu's site", "site": ["Cu", "2a", 0, 0, 0]}, "method": {"name": "r²SCAN supercell at one k-point, searched from several starting structures in PBEsol, corrected for its size, and set against HSE06's band edges", "program": "VASP 6.6.1, with our DFT code for the band edges and the permittivity, and pydefect 0.10.1 for the correction", "known_error": "Twenty-nine levels of Ti to Cu, nearly all in tetrahedral semiconductors, were 0.2 eV from measured ones on average, but both in gaps of over 3.5 eV were 0.8 too high; formation energies were 0.5 eV off for Schottky and Frenkel pairs, nearly all in halides, and a like calculation of neutral oxygen vacancies was 0.8 eV off."}, "notes": ["Only the nearest neighbours are listed, so longer bonds may be left out.", "The remaining notes are on the crystal's structure and ground state.", "r²SCAN puts Cu's and Ag's filled d levels too high, so such a compound's gap is typically 0.6 to 1.1 eV too narrow, and can close."], "caution": "Some of these results are doubtful; see the notes after them.", "structure": {"cell": {"a": 5.515, "c": 10.827}, "sites": [["Cu", "2a", 0, 0, 0], ["Cu", "2c", 0, 0.5, 0.25], ["In", "2b", 0, 0, 0.5], ["B", "2d", 0, 0.5, 0.75], ["Se", "8g", 0.2059, 0.2615, 0.8579]], "relaxed_in": "r²SCAN", "starting_structure": "a calculated one from the Open Quantum Materials Database"}, "values": {"stable_charges": null, "transition_levels": null, "formation_energy_with_fermi_level_at_valence_band_top_eV": null, "formation_energy_with_fermi_level_in_mid_gap_eV": null}, "ground_state": {"method": "r²SCAN", "program": "our DFT code", "energy_above_hull_meV_per_atom": 51, "magnetic_order": "none"}, "notes_on_the_results": {"notes": ["Charges from +4 to −4 were calculated, in a supercell of 48 atoms whose images lie 10.3 Å apart. There, at one mean-value k-point, away from Γ, VASP relaxed 56 defect structures with PBEsol, and then, with r²SCAN, the best at each charge that the defect held. A relaxation stops, often at its first step in the second functional, once it is predicted to gain under 4 meV more in the first or 8 meV in the second, and that gain is counted. One that runs out of steps may have up to 50 meV left. The size correction (after Kumagai and Oba) uses a static permittivity of 11.8. Of two sites it is on the one that is lowest at a charge of +4, by 0.38 eV in PBEsol. Its other charges were started only there, and on another site its levels may differ.", "The band edges are HSE06's, by our DFT code, 1.7 eV apart. Aligned by the mean electrostatic potential, HSE06's valence-band top lies 0.55 eV below r²SCAN's, and its conduction-band bottom 0.18 eV above r²SCAN's, whose gap is 0.98 eV with the supercell's settings. Unless it is said below, a deep level stays put while those edges move, so its depth changes by that edge's shift.", "The defect's levels aren't settled, since at a charge of −4 the whole cell rearranged. Started from the same rearrangement, the perfect supercell gains nothing that matters in PBEsol, so the rearrangement is the defect's own, and reaches too far for this cell.", "The study goes on without counting those runs of the defect, so none of the numbers below is settled. As the Fermi level rises through the gap, the defect's charge goes from +1 to 0. (+1/0) isn't settled: at a charge of 0, a further electron may well be held like the one before it, but this method can't show by how much. It isn't known whether the defect can turn negative.", "At a charge of +1, with five unpaired electrons and 95% of the atoms' spin on one Mn, it has 4 Se at 2.50 Å, where Cu had 4 Se at 2.40 Å.", "Formation energy, not settled: 0.88 eV with the Fermi level in mid-gap (0.02 eV at the valence-band top and 1.72 eV or less at the conduction-band bottom), under the conditions of growth that favour the defect most, with chemical potentials, counted from the elements at 0 K, of −1.58 eV for Mn and −0.14 eV for Cu, in equilibrium with solid BSe from our own calculations, solid Cu₂InSe₃ from OQMD, solid B₇Se₃ from our own calculations, solid CuInSe₂ from the Materials Project and solid CuMn₂Se₄ (structure by analogy). These energies put the crystal 51 meV per atom above its competing phases of other formulas, so it is taken as level with them, which narrows the chemical potentials' range or fixes them.", "At a charge of −4 at least one starting structure didn't settle, or rearranged the whole cell, and is left out. Where Mn has a partly filled d or f shell, its levels are less sure, since r²SCAN misplaces such a shell.", "These further numbers aren't settled. Another state at a charge of −4 isn't counted, since the whole cell rearranged. If it is counted, then by r²SCAN's own states, at +3, +2, +1, 0, −1, −2, −3 and −4, (+1/0) lies 0.16 eV inside the conduction band, and the uncounted state at a charge of −4 misses being stable by 2.14 eV."]}, "run_times": {"this_property": ["Our DFT code, r²SCAN single point (8 atoms, 4×4×4 k-mesh): 8 s on 4 vCPUs (AMD EPYC).", "Our DFT code, HSE06 single point with band energies (8 atoms, 5×5×5 k-mesh, bands at 2 k-points): 72 s on 16 vCPUs (AMD EPYC).", "Our DFT code, r²SCAN single point with band energies (8 atoms, 128 k-points, bands at 4 k-points): 11 s on 4 vCPUs (AMD EPYC).", "Our DFT code, r²SCAN DFPT Γ-point phonons, permittivity and Born charges with their ground state (8 atoms, 128 k-points, 432-point k-mesh for the density and further k-points of its own for the field's response): 2.2 min on 16 vCPUs (AMD EPYC).", "pydefect, finite-size charge corrections, 61 runs: 2 to 4 s each on 4 vCPUs, summing to 2.7 min.", "Its runs, timed or not, include those on the perfect crystal, and any on an element, but not those behind its hull of competing phases."]}}